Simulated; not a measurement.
{"formula": "Ag2SnSbSe4", "space_group": "I4/mmm", "property": "plasma frequency and Fermi velocity", "method": {"name": "r²SCAN+rVV10", "program": "The DFT code and BoltzTraP2 26.3.1", "known_error": "In our tests on 28 metals, its plasma frequencies missed the measured ones by 13% in the median and were mostly too high, most of all in the magnets Fe and FeSn, at 1.7 and 2.6 times the measured."}, "notes": ["BoltzTraP2 interpolated the bands from 657 irreducible k-points. The sums over the Fermi surface are at 300 K, without spin–orbit coupling. The plasma frequency is Drude's, unscreened. All electrons are taken to have one mean free path λ, which isn't calculated. Correlations that make electrons heavier are left out."], "values": {"plasma_frequency_eV": 3.84, "rms_fermi_velocity_1e5_m_per_s": 5.79, "resistivity_times_mean_free_path_1e-16_ohm_m2": 19.9, "lowest_plasma_frequency_eV": 3.75, "highest_plasma_frequency_eV": 3.88, "resistivity_times_mean_free_path_along_best_axis_1e-16_ohm_m2": 19.5, "resistivity_times_mean_free_path_along_worst_axis_1e-16_ohm_m2": 20.9}, "structure": {"cell": {"a": 5.713, "c": 11.324}, "sites": [["Ag", "4d", 0, 0.5, 0.25], ["Sn", "2a", 0, 0, 0], ["Sb", "2b", 0, 0, 0.5], ["Se", "4c", 0, 0.5, 0], ["Se", "4e", 0, 0, 0.2525]], "relaxed_in": "r²SCAN+rVV10", "starting_structure": "a calculated one from the Alexandria database"}, "ground_state": {"method": "r²SCAN+rVV10", "program": "dft", "energy_above_hull_meV_per_atom": 67, "magnetic_order": "none"}, "notes_on_the_results": {"notes": ["The plasma frequency is 3.88 eV in the ab plane and 3.75 along c, with a root mean square of 3.84. On their own k-mesh, these sums have 0.39 states per eV and atom at the Fermi level.", "The resistivity times λ is 19.5 × 10⁻¹⁶ Ω m² in the ab plane and 20.9 along c, with a harmonic mean of 19.9.", "The remaining notes are on the crystal's structure and ground state.", "The crystal's relaxation began in space group Pmn2_1 with 16 atoms in the primitive cell, and ended within 0.03 Å of the higher symmetry of space group I4/mmm."]}, "run_times": {"this_property": ["r²SCAN+rVV10 single point with band energies (8 atoms, 245 k-points, bands at 46 k-points): 12 s on 4 vCPUs (AMD EPYC).", "r²SCAN+rVV10 single point with band energies, 6 runs (8 atoms, 245 k-points): from 9 s (bands at 105 k-points) to 19 s (bands at 320 k-points) on 16 vCPUs (AMD EPYC), summing to 88 s.", "BoltzTraP2, band interpolation and Boltzmann transport, 4 runs (8 atoms, 5 bands): from 6 s (46 irreducible k-points) to 9 s (657 irreducible k-points) on 4 vCPUs (AMD EPYC), summing to 27 s.", "Together these used 26 vCPU-minutes."]}}